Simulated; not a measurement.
{"formula": "ZrSeS", "space_group": "Pmn2_1", "property": "refractive index and optical absorption", "method": {"name": "r²SCAN+rVV10 by independent particles, moved to HSE06's gap, without excitons, local fields, phonons or spin–orbit coupling", "program": "dft", "known_error": "In our tests on 54 crystals with direct gaps over 1.2 eV, it missed the refractive index measured below the gap by 3% on average, while Abbe numbers were about a quarter too high, and absorption near the edge was often only half the measured."}, "notes": ["Local fields would lower the index and the absorption most for light polarised perpendicular to its layers. In our tests on four layered semiconductors, that index less the one within the layers was 0.2 to 0.6 too high, so a large birefringence may be half the real one, and a small one many times too small or of the wrong sign.", "The onsets share the error of HSE06's gap. In our tests on 150 semiconductors to which it gave 1 to 4 eV, HSE06 missed the measured gap by 0.3 eV on average, and was up to about 1 eV too narrow in ionic ones."], "caution": "Some of these results are doubtful; see the notes after them.", "values": {"refractive_index_at_long_wavelengths": 3.03, "electronic_permittivity": 9.21, "refractive_index_at_589_nm": 4.05, "refractive_index_at_589_nm_by_polarisation": {"along a": 4.41, "along b": 4.43, "along c": 3.19}, "birefringence_at_long_wavelengths": 0.535, "birefringence_at_589_nm": 1.246, "abbe_number": null, "onset_of_direct_absorption_at_1_per_μm_eV": 1.43, "onset_above_band_gap_eV": 0.21, "onset_of_direct_absorption_at_10_per_μm_eV": 2.11, "direct_absorption_at_589_nm_per_μm": 9.9, "efficiency_of_an_ideal_solar_cell_0.5_μm_thick_by_direct_absorption_percent": 25.6}, "structure": {"cell": {"a": 3.731, "b": 6.462, "c": 12.319}, "sites": [["Zr", "2a", 0, 0.0925, -0.0004], ["Zr", "2a", 0, 0.4077, 0.5], ["Se", "2a", 0, 0.0733, 0.3699], ["Se", "2a", 0, 0.7414, 0.6301], ["S", "2a", 0, 0.4247, 0.8857], ["S", "2a", 0, 0.7596, 0.114]], "relaxed_in": "r²SCAN+rVV10", "starting_structure": "a calculated one from the Open Quantum Materials Database"}, "ground_state": {"method": "r²SCAN+rVV10", "program": "dft", "energy_above_hull_meV_per_atom": 10, "magnetic_order": "none"}, "notes_on_the_results": {"notes": ["Every transition is moved up by 0.39 eV, which makes the least direct gap 1.28 eV, as in HSE06. The band gap in HSE06 is 1.22 eV, and without phonons nothing is absorbed between the two.", "The transition across r²SCAN+rVV10's least direct gap, at Γ, is forbidden or nearly so: its Kane energy 2|p|²/m is under 0.01 eV. The first transition at that point whose mean Kane energy is 1 eV or more lies 0.61 eV higher.", "Some polarisation reaches 1 per μm at 1.36 eV, and at 1.89 eV all of them do, a spread of 0.53 eV. By axis, it is first reached at 1.36 eV along a, 1.89 eV along b and 1.52 eV along c.", "Up to 8 eV, the mean ε₂, smoothed by 0.1 eV, has peaks of 15 at 2.8 eV and 11 at 5.5 eV.", "Light of 589 nm lies above the direct gap, so the index there is the real part of a complex one, which we haven't tested and which can change fast with the wavelength. The mean index rises by 0.2367 from 656 to 486 nm, for an Abbe number of 12.9, which doesn't count, since the crystal absorbs at or near those wavelengths.", "Sunlight (AM1.5G) offers 39.1 mA/cm² above the band gap of 1.22 eV, of which a film 500 nm thick on a mirror, with no reflection at its front, absorbs 30.4 by direct transitions. With only the radiative loss of a perfect absorber with that gap, a film's efficiency would be 25.6%.", "Spin–orbit coupling, which is left out, narrows the band gap by 0.09 eV, and may move the onsets by as much.", "The remaining notes are on the crystal's structure and ground state.", "The crystal's relaxation moved far from the starting structure.", "Another structure of this formula, one from the Materials Project in space group P3m1, lies 9 meV per atom below the crystal.", "At its size, the gap in r²SCAN+rVV10 is typically 20 to 40% too narrow, by our tests, and can be under half the real one."]}, "run_times": {"this_property": ["HSE06 single point (12 atoms, 64 k-points): 24 s on 16 vCPUs (AMD EPYC).", "r²SCAN+rVV10 single point with independent-particle optics (12 atoms, 112 k-points, 56-point k-mesh for the optics, 143 bands, k·p interpolation between the k-points): 89 s on 4 vCPUs (AMD EPYC).", "r²SCAN+rVV10 single point with independent-particle optics (12 atoms, 112 k-points, 1 k-point for the optics, 39 empty bands): 52 s on 4 vCPUs (AMD EPYC).", "Together these used 16 vCPU-minutes."]}}